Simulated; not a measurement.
{"formula": "Na2UW2O10", "space_group": "P-1", "property": "relaxed structure and formation energy", "method": {"name": "r²SCAN", "program": "dft", "known_error": "On compounds of Pa to Cm in our tests, with or without rVV10, it missed over 50 measured formation enthalpies by 0.07 to 0.08 eV per atom and 147 volumes by 2.2% on average."}, "notes": ["The values with spin–orbit coupling rest on a further run, with no atom moved. All the others leave it out. With Pa to Cm we haven't tested the coupling's effect on the formation energy against measurement, and it can differ much between functionals and between programs.", "The hull is built from a list of measured and predicted phases of these elements, in the same method. Most of those were relaxed by a learned potential and then loosely by DFT, which in a few left the potential's cell as it was.", "In our tests the cohesive energies of 22 transition metals missed by 0.4 eV per atom on average, and a compound carries its elements' errors in proportion.", "In our tests the cohesive energies of Th to Cm missed by up to 1 eV per atom.", "A label such as Na1 counts that element's sites, in the structure's order.", "The formation energy is relative to bcc Na, α-U, bcc W and O₂ molecules.", "Our list of phases has no other structure of this formula, so none was compared.", "Uranium has no stable isotope, so this crystal is radioactive.", "Where empty 5f levels set the gap, that in r²SCAN can be far narrower than a hybrid functional's, and we haven't tested it against measurement.", "With spin–orbit coupling a gap in r²SCAN is usually too narrow, so it needn't be nearer the real one than the gap without."], "values": {"formation_energy_eV_per_atom": -2.613, "energy_above_hull_meV_per_atom": 0, "cohesive_energy_eV_per_atom": 6.08, "band_gap_eV": 2.41, "gap_is_direct": true, "least_direct_gap_eV": 2.41, "density_g_per_cm3": 6.6, "volume_Å3_per_atom": 13.61, "magnetic_order": "none", "formation_energy_with_spin_orbit_eV_per_atom": -2.615, "band_gap_with_spin_orbit_eV": 2.07, "least_direct_gap_with_spin_orbit_eV": 2.07, "dimensions_of_bonding": 3, "is_polar": false, "nearest_neighbours_Å": {"W–O": 1.74, "U–O": 1.84, "Na–O": 2.34}, "neighbours": {"Na1": "7 O at 2.35 to 2.78 Å [1 more O at 3.15 Å]", "Na2": "7 O at 2.34 to 2.65 Å", "U": "7 O (2 at 1.84 and 5 at 2.26 to 2.54 Å, the nearest two 178° apart) [1 more O at 3.32 Å]", "W1 and W2": "6 O (5 at 1.74 to 2.00 and 1 at 2.28 to 2.30 Å) [WO₆ octahedron, uneven bonds, angles 75 to 106°]", "O1 and O2": "1 W at 1.74 Å and 2 Na at 2.34 to 2.51 Å", "O3 and O4": "1 U at 1.84 Å and 3 Na at 2.51 to 2.70 Å", "O5 and O6": "2 W (1 at 1.79 to 1.80 and 1 at 2.28 to 2.30 Å) and 1 Na at 2.34 to 2.35 Å", "O7": "2 W at 1.89 and 1.90 Å (176° apart)", "O8": "2 W at 1.96 and 1.98 Å (146° apart) and 1 U at 2.54 Å", "O9 and O10": "1 W at 2.00 Å, 2 U at 2.26 to 2.32 Å and 1 Na at 2.65 to 2.78 Å"}, "shortest_distances_of_other_pairs_Å": {"W–W": 3.24, "U–W": 3.56, "Na–W": 3.62, "Na–U": 3.62, "Na–Na": 3.72, "U–U": 3.78}, "lowest_mixture_of_other_formulas": [{"formula": "Na10U8W5O44", "space_group": "C2/c", "share_of_atoms": 0.558, "formation_energy_eV_per_atom": -2.804, "structure_is_from": "the Materials Project"}, {"formula": "Na2W4O13", "space_group": "P-1", "share_of_atoms": 0.396, "formation_energy_eV_per_atom": -2.333, "structure_is_from": "the Materials Project"}, {"formula": "Na2W2O7", "space_group": "Cmce", "share_of_atoms": 0.046, "formation_energy_eV_per_atom": -2.338, "structure_is_from": "the Materials Project"}], "energy_above_that_mixture_meV_per_atom": -16}, "measured": ["Measured at an unlisted temperature: a = 6.648 Å, b = 7.531 Å, c = 8.487 Å, α = 89.95°, β = 86.19° and γ = 73.30° (Krivovichev and Burns, Solid State Sciences 5, 373, 2003; COD 1534035). The relaxed volume is 0.5% larger. In the measured cell, the relaxed fractional coordinates put every atom within 0.07 Å of its measured place.", "Measured: volume 13.53 Å³/atom (diffraction)."], "structure": {"cell": {"a": 6.654, "b": 7.554, "c": 8.495, "alpha": 89.95, "beta": 86.31, "gamma": 73.35}, "sites": [["Na", "2i", 0.0888, 0.1058, 0.2991], ["Na", "2i", 0.1029, 0.5944, 0.3038], ["U", "2i", 0.4944, 0.2506, 0.52], ["W", "2i", 0.3322, 0.0449, 0.8639], ["W", "2i", 0.3348, 0.5427, 0.8629], ["O", "2i", 0.0716, 0.1237, 0.8169], ["O", "2i", 0.0762, 0.593, 0.811], ["O", "2i", 0.2094, 0.322, 0.4994], ["O", "2i", 0.2187, 0.8222, 0.467], ["O", "2i", 0.3241, 0.0686, 0.0746], ["O", "2i", 0.3249, 0.5186, 0.0732], ["O", "2i", 0.3437, 0.7904, 0.8597], ["O", "2i", 0.4028, 0.2746, 0.8152], ["O", "2i", 0.4845, 0.9848, 0.6505], ["O", "2i", 0.4895, 0.5219, 0.6504]], "relaxed_in": "r²SCAN", "before_relaxation": {"source": "a measured one from the Crystallography Open Database", "space_group": "P-1", "cell": {"a": 6.648, "b": 7.531, "c": 8.487, "alpha": 89.95, "beta": 86.19, "gamma": 73.3}, "sites": [["Na", "2i", 0.0884, 0.1063, 0.2952], ["Na", "2i", 0.1066, 0.5921, 0.3019], ["U", "2i", 0.4941, 0.2506, 0.5234], ["W", "2i", 0.3327, 0.0446, 0.8649], ["W", "2i", 0.3351, 0.5425, 0.864], ["O", "2i", 0.0749, 0.1254, 0.8223], ["O", "2i", 0.0812, 0.5877, 0.8168], ["O", "2i", 0.213, 0.3195, 0.4995], ["O", "2i", 0.2227, 0.8214, 0.463], ["O", "2i", 0.3265, 0.0726, 0.0759], ["O", "2i", 0.3272, 0.514, 0.0747], ["O", "2i", 0.3343, 0.7947, 0.8631], ["O", "2i", 0.4082, 0.2741, 0.8132], ["O", "2i", 0.4814, 0.9832, 0.6497], ["O", "2i", 0.4864, 0.5254, 0.6495]]}}, "notes_on_the_results": {"notes": ["DFT reaches this structure both by itself and after a learned potential has taken the relaxation's first steps. No distortion of lower symmetry was looked for, except any that an order of spins or orbitals brings, so the crystal may be unstable against one.", "Through its 7 O, each Na shares edges with 4 Na, 2 U and 1 W, and corners with 1 U and 3 W. Through its 7 O, U shares edges with 4 Na, 2 U and 2 W, and corners with 2 Na and 2 W. Through its 6 O, each W shares edges with 1 Na, 1 U and 1 W, and corners with 3 Na, 1 U and 2 W (W–O–W 146 to 176°).", "No moments survive from a start with parallel spins.", "The band gap is direct, at the zone-boundary point k = (0, 0, 0.5). The conduction bands are as low at the zone-boundary point k = (0.5, 0, 0.5), to within 0.01 eV. Here k is in the reciprocal axes of the conventional cell."]}, "run_times": {"relaxation_and_ground_state": ["The learned potential PET-OMat, first guess at the structure, which DFT may not use (30 atoms): 17 s on 4 vCPUs (AMD EPYC).", "r²SCAN single point, 3 runs (30 atoms): from 30 s (24 k-points, spin-polarised) to 41 s (120 k-points) on 16 vCPUs (AMD EPYC), summing to 1.8 min.", "r²SCAN single point (30 atoms, 18 k-points): 33 s on 4 vCPUs (AMD EPYC).", "r²SCAN relaxation, 3 runs (30 atoms): from 35 s (24 k-points, 2 steps) to 2.5 min (24 k-points, 18 steps) on 16 vCPUs (AMD EPYC), summing to 3.9 min.", "r²SCAN single point with band energies, 3 runs (30 atoms, 24 k-points): from 18 s (bands at 17 k-points) to 36 s (bands at 109 k-points) on 16 vCPUs (AMD EPYC), summing to 88 s.", "r²SCAN+SOC single point with band energies, 2 runs (30 atoms, 18 k-points): 2.1 min (bands at 14 k-points) and 40 min (with a search for the band edges over many further k-points) on 16 vCPUs (AMD EPYC).", "Together these used 13 vCPU-hours."]}}